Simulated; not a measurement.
{"reaction": "Ga(NEtMe) → Ga(NHMe) + C2H4", "what": "Loss of an alkene from NEtMe in (ethylmethylamido)gallium, in the gas", "ligands": {"NEtMe": "ethylmethylamido", "NHMe": "methylamido"}, "about": "Each species is calculated as one uncharged molecule in vacuum, in its lowest form found, whatever its form in a real solid, liquid or vapour. Molecules are chosen to fill series, and some have never been made.", "series": ["Loss of an alkene from NEtMe in M(NEtMe), in the gas", "Loss of an alkene from X in GaX, in the gas"], "method": {"program": "The DFT code, in Gaussian basis sets, with all electrons and scalar relativity (X2C).", "structures": "Shapes, conformers and spins were searched with the learned potential OrbMol-v2. The lowest few of each spin were then relaxed in PBE0-D3(BJ), which also gave the harmonic vibrations. That used x2c-TZVPPall on C and H, and the energies' basis on other atoms.", "energies": "Single points on those structures, each with a search for lower electronic states, in x2c-TZVPPall (quadruple zeta from K on) with added diffuse functions, and with no counterpoise correction. Open shells are unrestricted, and so is a singlet where that lowers it. Each species has the spin that is lowest in ωB97M-V, which is the main method. ωB97M(2) is a double hybrid.", "CCSD(T)": "On restricted Hartree–Fock orbitals, in x2c-TZVPPall, plus MP2's change on going to x2c-QZVPPall with added diffuse functions. Hf to Hg instead have cc-pwCVTZ-PP and cc-pwCVQZ-PP, with core potentials. The valence is correlated, with any shells just under it, and the rest is frozen. It isn't extrapolated to a complete basis.", "thermal_terms": "An ideal gas at 1 bar, of rigid rotors with PBE0-D3(BJ)'s unscaled harmonic vibrations. The entropy of modes under about 100 cm⁻¹ is damped by Grimme's formula. Only one conformer counts, so entropies and free energies of floppy molecules are rough. All the methods share these terms, and the spin–orbit shift.", "charges_and_bond_orders": "Intrinsic charges and spin populations come from the DFT code's own form of intrinsic atomic orbitals, and bond orders are Wiberg–Mayer indices in similar orbitals.", "spin_orbit_coupling": "Only degenerate radicals' first-order lowering is counted, from their PBE0 orbitals, or for a free atom from the DFT code's built-in PBE atom."}, "check_against_measurements": "This kind of step is unchecked, as the check had no such case. On 16 measured enthalpies of reductive elimination (of H2, CH4, SiH4 or a halogen, mostly from groups 13 and 14), ωB97M-V is off by a mean of 11 kJ/mol (3.7%), and passes the marks that were set beforehand.", "check_of_the_search": "Of 139 random reactions that were searched again, with 2.5 times the effort and other random starts, 0 of 263 species and 2 of 32 saddles came out over 4 kJ/mol lower. The largest fall in a barrier was 41 kJ/mol (13%). The reaction enthalpies moved by a mean of 0.1 kJ/mol (0.04%). That leaves out 1 whose repeat hadn't ended.", "products_less_reactants": {"enthalpy_at_298_K_kJ_per_mol": {"ωB97M-V": 80.8, "PBE0-D3(BJ)": 96.8, "r²SCAN-D4": 89.5, "ωB97M(2)": 84.3, "CCSD(T)": 79.2}, "agreement": "The 5 values agree on its sign. They span 18 kJ/mol, or 22% of ωB97M-V's.", "its_parts_kJ_per_mol": {"ωB97M-V electronic energy": 90.9, "spin–orbit shift": 0.0, "PBE0-D3(BJ) zero-point energy": -14.3, "heating to 298 K": 4.1}, "PBE0-D3(BJ)_entropy_at_298_K_J_per_mol_K": 164, "ωB97M-V_Gibbs_energy_at_1_bar_kJ_per_mol": {"298 K": 32, "500 K": -2, "700 K": -35}, "D3(BJ)_dispersion's_part_of_PBE0's_value_kJ_per_mol": 10.8}, "barrier": {"path": "One step, in the reactant's spin, in which a hydrogen moves from the alkyl group's second carbon to the ligand's donor atom, whose bond to that group breaks. No other mechanism was searched, and one may be faster.", "no_result": "In 48 tries the learned potential OrbMol-v2 found no saddle point that joins these reactants and products. That doesn't show that there is none."}, "species": [{"species": "Ga(NEtMe)", "name": "(ethylmethylamido)gallium", "formula": "C3H8GaN", "spin": "singlet", "spins_tried": ["singlet", "triplet"], "starts_relaxed": {"by the learned potential": 30, "by DFT, until clearly higher": 4}, "in_PBE0-D3(BJ)": {"bonds_to_the_centre": [{"ligand": "NEtMe", "count": 1, "distances_Å": {"Ga–N": 1.881}, "bond_order": 1.05, "relaxed_force_constant_N_per_m": 265, "ligand's_intrinsic_charge_e": -0.31}], "centre's_charge_e": {"intrinsic": 0.31, "Bader": 0.57}, "dipole_moment_D": 0.87, "highest_filled_level_eV": -5.99, "orbital_gap_eV": 4.86, "zero_point_energy_kJ_per_mol": 286.5, "entropy_at_298_K_J_per_mol_K": 349, "strongest_harmonic_infrared_bands_[cm⁻¹,km/mol]": [[1061, 59], [1197, 45], [1270, 68], [2949, 88], [2964, 198]], "atoms_Å": "Ga 0.000 0.000 0.000; C 0.654 1.506 2.692; C 1.852 1.532 1.765; N 1.592 0.855 0.524; C 2.713 0.867 -0.377; H -0.210 1.998 2.236; H 0.372 0.479 2.943; H 0.872 2.024 3.627; H 2.140 2.579 1.575; H 2.716 1.076 2.275; H 3.596 0.371 0.052; H 3.014 1.889 -0.650; H 2.469 0.343 -1.308"}}, {"species": "Ga(NHMe)", "name": "(methylamido)gallium", "formula": "CH4GaN", "spin": "singlet", "spins_tried": ["singlet", "triplet"], "starts_relaxed": {"by the learned potential": 30, "by DFT, until clearly higher": 6}, "in_PBE0-D3(BJ)": {"bonds_to_the_centre": [{"ligand": "NHMe", "count": 1, "distances_Å": {"Ga–N": 1.867}, "bond_order": 1.08, "relaxed_force_constant_N_per_m": 280, "ligand's_intrinsic_charge_e": -0.35}], "centre's_charge_e": {"intrinsic": 0.35, "Bader": 0.59}, "dipole_moment_D": 0.82, "highest_filled_level_eV": -6.41, "orbital_gap_eV": 5.14, "zero_point_energy_kJ_per_mol": 138.0, "entropy_at_298_K_J_per_mol_K": 294, "strongest_harmonic_infrared_bands_[cm⁻¹,km/mol]": [[426, 106], [544, 94], [1115, 94], [2995, 108], [3041, 38]], "atoms_Å": "Ga 0.000 0.000 0.000; C 1.911 0.033 -2.273; N 1.612 -0.295 -0.895; H 1.037 0.494 -2.744; H 2.735 0.748 -2.370; H 2.163 -0.849 -2.874; H 2.398 -0.724 -0.425"}}, {"species": "C2H4", "name": "ethylene", "formula": "C2H4", "smiles": "C=C", "spin": "singlet"}], "run_times": ["search over shapes, conformers and spins, with the learned potential OrbMol-v2, 3 runs (6 to 13 atoms): 14 to 28 s each on 4 vCPUs (AMD EPYC, Intel Xeon).", "PBE0-D3(BJ) relaxations and vibrations, in the DFT code, 3 runs (6 to 13 atoms): 10 to 186 s each on 4 vCPUs (AMD EPYC).", "single points in four functionals, with PBE0's charges and bond orders, in the DFT code, 3 runs (6 to 13 atoms): 17 to 78 s each on 4 vCPUs (AMD EPYC).", "CCSD(T) in a triple-zeta basis, and MP2 in a quadruple-zeta one, in the DFT code (13 atoms): 40 s on 16 vCPUs (AMD EPYC).", "CCSD(T) in a triple-zeta basis, and MP2 in a quadruple-zeta one, in the DFT code (7 atoms): 12 s on 8 vCPUs (AMD EPYC).", "CCSD(T) in a triple-zeta basis, and MP2 in a quadruple-zeta one, in the DFT code (6 atoms): 5 s on 4 vCPUs (AMD EPYC).", "search for the saddle point, with the learned potential OrbMol-v2 (13 atoms): 285 s on 4 vCPUs (Intel Xeon)."]}